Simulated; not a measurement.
{"formula": "Ba2As2S5", "space_group": "Pca2_1", "property": "surface energy and band edges", "of": {"face": "(2 1 0)", "termination": "half a plane of As2S10, with AsS at 0.64 Å beneath it as cut"}, "method": {"name": "r²SCAN+rVV10 on a slab, with HSE06 for the band edges that are marked so", "program": "dft", "known_error": "In our tests on ten faces, ionisation energies were on average 0.4 eV off in HSE06 and 0.8 in r²SCAN, and up to 1.1 and 1.7 too low (MgO), and seven faces' affinities 0.3 and 0.4 eV off on average, and up to 0.9 and 1.2; the surface energy is untested."}, "notes": ["The band edges are the crystal's own, and leave out the face's states in the gap.", "The cut leaves half of one plane on each side, and a face that ends in a whole plane can have very different values.", "The cut breaks 11.3 Ba–S (3.17 to 3.69 Å), 0.7 As–As (2.75 Å) and 0.7 As–S (2.24 Å) bonds per nm², besides 1.3 Ba–S (4.00 Å) contacts, for the two new faces together.", "The slab is bare and stoichiometric. A learned potential (PET-OMat) chose its cut and starting positions, from which r²SCAN+rVV10 relaxed it, with its middle held. A reconstruction may have been missed.", "The remaining notes are on the crystal's structure and ground state.", "The gap in r²SCAN+rVV10 is typically 20 to 30% too narrow, by our tests."], "values": {"surface_energy_J_per_m2": 0.54, "ionisation_energy_eV": 5.15, "electron_affinity_eV": 3.63, "ionisation_energy_hse06_eV": 5.39, "electron_affinity_hse06_eV": 3.38, "gap_at_face_eV": 1.09, "filled_surface_states_above_valence_top_eV": 0.42, "tensile_surface_stress_averaged_over_directions_N_per_m": 0.1, "outer_atoms_move_out_from_slab_middle_A": {"S": {"least": -0.07, "greatest": 0.46}, "As": -0.33}}, "structure": {"cell": {"a": 17.268, "b": 9.254, "c": 11.926}, "sites": [["Ba", "4a", 0.0734, 0.0032, 0], ["Ba", "4a", 0.0751, 0.5061, 0.0117], ["Ba", "4a", 0.1756, 0.5007, 0.346], ["Ba", "4a", 0.1777, 0.9878, 0.3533], ["As", "4a", 0.0062, 0.7211, 0.274], ["As", "4a", 0.1269, 0.1415, 0.66], ["As", "4a", 0.13, 0.7728, 0.7016], ["As", "4a", 0.2403, 0.2731, 0.0832], ["S", "4a", 0.0042, 0.5171, 0.7626], ["S", "4a", 0.0385, 0.9518, 0.7289], ["S", "4a", 0.052, 0.7482, 0.4505], ["S", "4a", 0.0734, 0.2093, 0.4968], ["S", "4a", 0.1168, 0.7615, 0.1789], ["S", "4a", 0.1317, 0.2359, 0.1785], ["S", "4a", 0.1811, 0.7553, 0.8738], ["S", "4a", 0.1968, 0.2462, 0.9045], ["S", "4a", 0.2124, 0.9464, 0.6192], ["S", "4a", 0.2427, 0.508, 0.5968]], "relaxed_in": "r²SCAN+rVV10", "starting_structure": "a measured one from the Crystallography Open Database", "slab": {"atoms": 216, "thickness_A": 18.9, "surface_cell": {"a": 11.93, "b": 25.31, "gamma": 90.0}}}, "ground_state": {"method": "r²SCAN+rVV10", "program": "dft", "energy_above_hull_meV_per_atom": 0, "magnetic_order": "none"}, "notes_on_the_results": {"notes": ["Relaxing forms new As–S bonds of 2.27 Å in place of severed ones.", "Another cut of this face gives 0.47 J/m²."]}, "run_times": {"this_property": ["The learned potential PET-OMat, first guess at the structure, which DFT may not use (72 atoms): 16 s on 4 vCPUs (AMD EPYC).", "The learned potential PET-OMat, screening and relaxations of candidate slabs, 7 runs: from 8 s (at most 128 atoms) to 12 min (at most 200 atoms, 10 faces) on 16 vCPUs (AMD EPYC), summing to 21 min.", "r²SCAN+rVV10 relaxation in a fixed cell, 8 runs (cell with vacuum): from 1.8 min (72 atoms, 4 k-points, 8 steps) to 6.8 min (216 atoms, 2 k-points, 7 steps) on 16 vCPUs (Intel Xeon), summing to 35 min.", "r²SCAN+rVV10 single point, 20 runs: from 21 s (72 atoms, 9 k-points) to 6.4 min (216 atoms, 3 k-points, cell with vacuum) on 16 vCPUs, summing to 51 min.", "r²SCAN+rVV10 single point (216 atoms, 18 k-points, cell with vacuum): 18 min on 32 vCPUs (Intel Xeon).", "r²SCAN+rVV10 single point with band energies, 6 runs: from 27 s (72 atoms, 4 k-points, bands at 1 k-point) to 23 min (216 atoms, 2 k-points, bands at 9 k-points, cell with vacuum) on 16 vCPUs (Intel Xeon), summing to 60 min.", "HSE06 single point with band energies (72 atoms, 4 k-points, bands at 3 k-points): 2.7 min on 32 vCPUs (AMD EPYC).", "HSE06 single point, 4 runs (cell with vacuum): from 6.0 min (72 atoms, 4 k-points) to 15 min (144 atoms, 2 k-points) on 16 vCPUs (Intel Xeon), summing to 43 min.", "Together these used 67 vCPU-hours.", "These runs were for 7 cuts of its faces together."]}}